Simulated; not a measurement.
{"fragment": "OH", "formula": "HO", "face": "Al₃Ta(110)", "about": "Part of a network of reactions for the thermal atomic layer deposition of Al3Ta on itself. The slab was cut from the crystal at rev-vdW-DF2's lattice (a = 3.846, c = 8.550 Å), and is 8.1 Å thick, with its lowest 57% of atoms held and Al outermost. In rev-vdW-DF2 it had the lowest surface energy of 23 endings of 9 low-index faces that aren't polar, each in its smallest cell, at chemical potentials midway between those of the film's equilibria with its two neighbouring solids. In rev-vdW-DF2's tests of this slab with Cl, CO and an adatom, a finer k-mesh than the energies' moved an energy of adsorption by up to 0.01 eV (0.7%), a wider cell (where the site was the same) by 0.01 eV (0.6%), and more held layers by 0.04 eV (2.3%), where the percentages are of those energies' mean size.", "method": "Plane-wave PAW DFT. rev-vdW-DF2 made the structures and vibrations, from starts that learned potentials proposed, and r²SCAN+rVV10, optB88-vdW and RPBE are single points on those structures. optB88-vdW is close kin to rev-vdW-DF2, so their agreement shows little, and RPBE has no dispersion, so it binds large fragments too weakly. A star marks what is adsorbed. Each fragment is alone in its cell on a clean face, where a film that grows is crowded and rough. Energies are electronic, with no zero-point energy unless they say so. The slab is Al66Ta18, with its lowest 48 atoms held, in a cell of 1.40 nm² by 22.5 Å, with a dipole correction. Its k-mesh is 2×2 shifted for structures and 3×3 for energies, which are extrapolated from a Gaussian smearing of 0.2 eV. Each energy had a search for lower electronic states. rev-vdW-DF2's also tested for a magnet, and the other methods have spin only where it found one. Free molecules and solids were relaxed in rev-vdW-DF2 too, in cells and meshes of their own, and each method has one cutoff for them and the slab. Atoms count as bonded within 1.22 times the sum of their covalent radii plus 0.1 Å, and hollows of different stacking aren't told apart. Wavenumbers are with the slab held still, so by the reduced mass the stretch of a bond to one of its atoms is too low, by up to about half where that atom is much the lighter.", "search": "The learned potential PET-MAD relaxed 32 starts, which were made by docking it at random sites. It then tried 16 changes to the lowest. Another learned potential relaxed 48 more starts. DFT relaxed 2 of the proposed structures.", "known_errors": ["Against 9 binding energies of H, O and small molecules on Ru, Rh and Ir, derived from measurements, the mean absolute error was 0.33 eV (29% of the mean size) in rev-vdW-DF2, 0.49 (43%) in r²SCAN+rVV10, 0.33 (29%) in optB88-vdW and 0.29 (25%) in RPBE. In rev-vdW-DF2, all of them were too strong. RPBE's error is mostly that of NH₃ and two alkanes, which it binds too weakly or not at all. In rev-vdW-DF2, 7 differences between them of over 0.2 eV (0.61 on average) were 25% off, and 100% had the right sign. So rev-vdW-DF2 missed our pass mark (0.2 eV and 25%, with differences under 50% off and 85% right in sign). Trends between faces are barely tested. No measured case had a halogen, a precursor or a large ligand, or was on Mo or a compound.", "A random 75 early fragments were searched again, about three times as hard and from another seed. In rev-vdW-DF2 that found a state over 0.1 eV lower (3% of a mean formation energy) in 6 of them, by at most 0.8 eV. The larger ones among them had had about 50 to 65 starts on PET-MAD, where later ones have 112."], "formation_energy_eV": {"reaction": "H2O(g) → OH* + 0.5 H2(g)", "rev-vdW-DF2": -1.46, "r²SCAN+rVV10": -1.54, "optB88-vdW": -1.55, "RPBE": -1.13, "range": "0.42 eV, 30% of their mean size (0.09 eV without RPBE)", "signs": "agree"}, "in_rev-vdW-DF2": {"bonded": "O to 2 Al", "bonds_to_the_slab_Å": {"O1–Al(s)": [1.92, 1.92]}, "own_bonds_Å": {"O1–H2": 0.98}, "bader_charge_e": -0.95, "bader_charges_e": {"O1": -1.5, "H2": 0.55}, "work_function_eV": {"clean": 4.01, "with_it": 3.94}, "largest_move_of_a_slab_atom_Å": 0.11, "wavenumbers_cm-1": "150 295 408 537 825 3572", "poses_and_their_eV_above_it_on_the_structures_mesh": [["O to 2 Al", 0.0], ["O to 2 Al", 0.1]], "structure_Å": "O1 0.00 0.00 1.42; H2 0.00 -0.84 1.93; Al(s) 1.36 0.26 0.09; Al(s) -1.36 0.26 0.09"}, "run_times": ["a search for a fragment's poses with the learned potential PET-MAD (86 atoms): 70 s on 16 vCPUs (AMD EPYC).", "relaxations with a learned potential, and not DFT (86 atoms): 6 s on one shared H100.", "rev-vdW-DF2 relaxation of a slab, 3 runs (84 to 86 atoms): 35 to 65 s each on 16 vCPUs (AMD EPYC).", "rev-vdW-DF2 single point on a slab, with a search for lower electronic states, 3 runs (84 to 86 atoms): 15 to 181 s each on 16 vCPUs (AMD EPYC).", "r²SCAN+rVV10 single point on a slab, with a search for lower electronic states, 2 runs (84 to 86 atoms): 89 to 102 s each on 16 vCPUs (AMD EPYC).", "optB88-vdW single point on a slab, with a search for lower electronic states, 2 runs (84 to 86 atoms): 43 to 55 s each on 16 vCPUs (AMD EPYC).", "RPBE single point on a slab, with a search for lower electronic states, 2 runs (84 to 86 atoms): 25 to 30 s each on 16 vCPUs (AMD EPYC).", "rev-vdW-DF2 force constants of an adsorbate by finite differences in the DFT code (86 atoms): 125 s on 16 vCPUs (AMD EPYC)."]}